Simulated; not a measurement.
{"formula": "BaZn2Ti2O7", "space_group": "Imm2", "property": "Raman spectrum", "method": {"name": "harmonic modes at Γ, from force constants, Born charges and Raman tensors by perturbation theory in r²SCAN, with Placzek's formula for a powder's areas at 532 nm and 300 K, off resonance", "program": "The DFT code, with our own scripts for the modes, their symmetries and their areas", "known_error": "In our tests on 40 insulators, half of 110 measured Raman lines were met within 1.4%, and nine in ten within 7%; the line of largest area was the one that is measured strongest in 8 of 10 crystals (whose spectra we took from memory), and no efficiency was set against a measured one."}, "notes": ["Strongest means of largest area. Widths aren't calculated, and a narrow line may stand taller.", "Only a few kinds of bond are examined in naming a mode's motion, so it may also stretch others.", "Stability away from Γ wasn't calculated.", "The remaining notes are on the crystal's structure and ground state.", "The gap in r²SCAN is typically 20 to 30% too narrow, by our tests."], "caution": "Some of these results are doubtful; see the notes after them.", "structure": {"cell": {"a": 3.765, "b": 16.279, "c": 4.946}, "sites": [["Ba", "2a", 0, 0, 0], ["Zn", "4d", 0, 0.2658, 0.4761], ["Ti", "4d", 0, 0.3856, 0.9916], ["O", "2b", 0, 0.5, 0.8976], ["O", "4d", 0, 0.1189, 0.4083], ["O", "4d", 0, 0.2683, 0.8793], ["O", "4d", 0, 0.3842, 0.352]], "relaxed_in": "r²SCAN", "starting_structure": "a calculated one from the Alexandria database"}, "values": {"lines_allowed_by_symmetry": 33, "strongest_line_cm-1": 158, "strongest_line_percent_of_area": 11, "strongest_line_efficiency_1e-9_per_cm_per_sr": 120, "total_efficiency_1e-9_per_cm_per_sr": 1100, "lines": [{"frequency_cm-1": 101, "symmetry": "A1", "area_percent_of_strongest": 41, "kinetic_energy_and_motion": "Zn 50%, Ba 42%"}, {"frequency_cm-1": 107, "symmetry": "B1", "area_percent_of_strongest": 23, "kinetic_energy_and_motion": "Zn 46%, Ba 46%"}, {"frequency_cm-1": 126, "symmetry": "A2", "area_percent_of_strongest": 5, "kinetic_energy_and_motion": "Ti 49%, Zn 39%"}, {"frequency_cm-1": 127, "symmetry": "B2", "area_percent_of_strongest": 14, "kinetic_energy_and_motion": "Ba 40%, O 33%, Ti 21%"}, {"frequency_cm-1": 128, "symmetry": "A1", "area_percent_of_strongest": 28, "kinetic_energy_and_motion": "Zn 66%, Ba 17%"}, {"frequency_cm-1": 148, "symmetry": "B2", "area_percent_of_strongest": 5, "kinetic_energy_and_motion": "O 30%, Ba 30%, Ti 28%"}, {"frequency_cm-1": 158, "symmetry": "B1", "area_percent_of_strongest": 100, "kinetic_energy_and_motion": "Ti 57%, Ba 24%"}, {"frequency_cm-1": 161, "symmetry": "A2", "area_percent_of_strongest": 10, "kinetic_energy_and_motion": "Zn 52%, Ti 36%"}, {"frequency_cm-1": 162, "symmetry": "A1", "area_percent_of_strongest": 64, "kinetic_energy_and_motion": "O 38%, Zn 35%, Ti 16%"}, {"frequency_cm-1": 167, "symmetry": "B2", "area_percent_of_strongest": 18, "kinetic_energy_and_motion": "Zn 50%, O 46%"}, {"frequency_cm-1": 203, "symmetry": "B2", "area_percent_of_strongest": 6, "kinetic_energy_and_motion": "Zn 82%"}, {"frequency_cm-1": 232, "symmetry": "A1", "area_percent_of_strongest": 52, "kinetic_energy_and_motion": "O 72%, Ti 24%"}, {"frequency_cm-1": 274, "symmetry": "B1", "area_percent_of_strongest": 56, "kinetic_energy_and_motion": "O 77%, Ti 15%; stretches Ti–O"}, {"frequency_cm-1": 285, "symmetry": "A1", "area_percent_of_strongest": 33, "kinetic_energy_and_motion": "O 88%"}, {"frequency_cm-1": 304, "symmetry": "A2", "area_percent_of_strongest": 13, "kinetic_energy_and_motion": "O 88%"}, {"frequency_cm-1": 304, "symmetry": "B1", "area_percent_of_strongest": 40, "kinetic_energy_and_motion": "O 95%"}, {"frequency_cm-1": 325, "symmetry": "B2", "area_percent_of_strongest": 25, "kinetic_energy_and_motion": "Ti 50%, O 41%"}, {"frequency_cm-1": 330, "symmetry": "A1", "area_percent_of_strongest": 6, "kinetic_energy_and_motion": "O 78%"}, {"frequency_cm-1": 354, "symmetry": "B2", "area_percent_of_strongest": 15, "kinetic_energy_and_motion": "O 77%, Ti 17%"}, {"frequency_cm-1": 375, "symmetry": "A1", "area_percent_of_strongest": 12, "kinetic_energy_and_motion": "O 83%"}, {"frequency_cm-1": 395, "symmetry": "B2", "area_percent_of_strongest": 34, "kinetic_energy_and_motion": "O 77%, Ti 17%"}, {"frequency_cm-1": 410, "symmetry": "A2", "area_percent_of_strongest": 15, "kinetic_energy_and_motion": "O 92%; stretches Ti–O"}, {"frequency_cm-1": 413, "symmetry": "A1", "area_percent_of_strongest": 11, "kinetic_energy_and_motion": "O 80%, Ti 19%"}, {"frequency_cm-1": 431, "symmetry": "B1", "area_percent_of_strongest": 15, "kinetic_energy_and_motion": "O 93%"}, {"frequency_cm-1": 464, "symmetry": "A1", "area_percent_of_strongest": 4, "kinetic_energy_and_motion": "O 80%, Ti 19%"}, {"frequency_cm-1": 469, "symmetry": "B2", "area_percent_of_strongest": 8, "kinetic_energy_and_motion": "O 95%"}, {"frequency_cm-1": 515, "symmetry": "B2", "area_percent_of_strongest": 22, "kinetic_energy_and_motion": "O 96%; stretches Ti–O"}, {"frequency_cm-1": 544, "symmetry": "B1", "area_percent_of_strongest": 55, "kinetic_energy_and_motion": "O 97%; stretches Ti–O"}, {"frequency_cm-1": 554, "symmetry": "A2", "area_percent_of_strongest": 6, "kinetic_energy_and_motion": "O 97%; stretches Ti–O"}, {"frequency_cm-1": 577, "symmetry": "A1", "area_percent_of_strongest": 18, "kinetic_energy_and_motion": "O 62%, Ti 37%; stretches Ti–O"}, {"frequency_cm-1": 663, "symmetry": "B2", "area_percent_of_strongest": 33, "kinetic_energy_and_motion": "O 80%, Ti 19%; stretches Ti–O"}, {"frequency_cm-1": 719, "symmetry": "A1", "area_percent_of_strongest": 70, "kinetic_energy_and_motion": "O 78%, Ti 22%; stretches Ti–O"}, {"frequency_cm-1": 739, "symmetry": "B2", "area_percent_of_strongest": 42, "kinetic_energy_and_motion": "O 89%; stretches Ti–O"}], "optical_modes_by_where_symmetry_allows_them": {"Raman": "5A2", "Raman and infrared": "11A1 + 6B1 + 11B2"}, "mean_electronic_permittivity": 4.59}, "ground_state": {"method": "r²SCAN", "program": "dft", "energy_above_hull_meV_per_atom": 59, "magnetic_order": "none"}, "notes_on_the_results": {"notes": ["The line at 719 cm⁻¹ is 70% as strong as the strongest, so the calculation's error could make them change places.", "In the vibration at 158 cm⁻¹, with the largest move of an atom taken as 0.1 Å, the first-order changes of length include −0.06 to +0.06 Å for Ti–O (1.78 to 1.99 Å long, and changing most at 1.93), −0.02 to +0.02 Å for Zn–O (1.99 to 2.02 Å long, and changing most at 2.02) and −0.07 to +0.07 Å for Ba–O (2.72 to 2.80 Å long, and changing most at 2.76).", "For the three strongest lines, the sites with at least 15% of the kinetic energy are: Ti (57%) and Ba (24%) in the B1 line at 158 cm⁻¹; O4 (73%) and Ti (22%) in the A1 line at 719 cm⁻¹; Zn (35%), O2 (25%) and Ti (16%) in the A1 line at 162 cm⁻¹. An element's sites are numbered in the structure's order.", "Polar modes are given at their transverse frequencies, with only the Raman area that is scattered within about 15 cm⁻¹ of those. Their longitudinal and oblique waves scatter at other frequencies, up to 814 cm⁻¹, and are left out of the lines, the total and the shares."]}, "run_times": {"this_property": ["r²SCAN DFPT Γ-point phonons, permittivity and Born charges with their ground state (12 atoms, 64 k-points, further k-points of its own for the field's response): 17 s on 16 vCPUs (AMD EPYC).", "r²SCAN DFPT Raman tensors and χ⁽²⁾ with their ground state (12 atoms, 4×4×4 k-mesh, 6×6×6 k-mesh for the density and further k-points of its own for the field's response): 1.8 min on 16 vCPUs (Intel Xeon).", "Together these used 33 vCPU-minutes."]}}